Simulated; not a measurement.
{"formula": "YAg2Te3", "space_group": "C2/m", "property": "orbital make-up of the electronic states", "method": {"name": "r²SCAN+rVV10, with Löwdin's projections of the states", "program": "our DFT code", "known_error": "In our tests on 61 crystals, our DFT code and VASP agreed within 0.05 eV on a centre and 1 point on a share nine times in ten, but another choice of orbitals often changes a share by 10 to 60% of itself, and typically moves a centre by 0.1 eV, or by 0.3 for an early metal's d and 0.7 for a metal's p."}, "notes": ["Our DFT code projects the states on free atoms' orbitals, made orthogonal by Löwdin's method, and our own script averages over energy, so counts and shares are approximate.", "A shell's centre is the mean energy of the middle 80% of its filled states, over all its element's atoms, and its marks are the means around their 10% and 90% points. Its count includes its share of the bonds, so a formally empty shell has one too.", "Energies are from the Fermi level, and states are counted down to −12 eV, or −17 for Y 4d, Te 5s and Te 5p. A shell may have gaps between its marks, so its centre is a mean and needn't be a level. Weight in a distant band can pull a mark far out, and the centre too.", "Densities of states are of both spins, and are converged to about 5%, except beside narrow peaks and in dips. Those at the Fermi level are averaged over about 0.1 eV, so beside a steep edge they take in its tail.", "The rest of the states lies in shells that aren't named, such as most elements' outer s, or in no orbital, as between the atoms. Most metals' empty p shells aren't projected on, so their neighbours' counts and shares take in part of that weight.", "The d shell of Y is wide enough to take in part of the neighbours' states, so its weight in the filled states and at the Fermi level can be too high.", "These states are calculated without spin–orbit coupling, which would split Te 5p."], "values": {"filled_shells": {"Ag 4d": {"electrons_per_atom": 9.8, "centre_eV": -4.17, "lower_mark_eV": -4.8, "upper_mark_eV": -2.6}, "Y 4d": {"electrons_per_atom": 2.0, "centre_eV": null, "lower_mark_eV": null, "upper_mark_eV": -0.5}, "Te 5s": {"electrons_per_atom": 1.8, "centre_eV": -10.72, "lower_mark_eV": -11.2, "upper_mark_eV": -7.8}, "Te 5p": {"electrons_per_atom": 4.5, "centre_eV": -2.07, "lower_mark_eV": -4.6, "upper_mark_eV": -0.5}}, "states_at_the_fermi_level_per_eV_per_atom": 0.44, "mean_states_per_eV_per_atom_in_ranges_from_the_fermi_level": {"−1.5 to 0 eV": 0.89, "−0.3 to 0 eV": 0.56, "0 to 0.3 eV": 0.37, "0 to 1.5 eV": 0.11}, "shares_at_the_fermi_level_percent": {"Te 5p": 76, "Ag 4d": 11, "Y 4d": 8, "Te 5s": 1, "the rest": 4}, "states_at_the_fermi_level_per_eV_per_atom_of_its_element": {"Ag 4d": 0.15, "Y 4d": 0.21, "Te 5s": 0.008, "Te 5p": 0.68}}, "structure": {"cell": {"a": 21.99, "b": 4.214, "c": 7.658, "beta": 94.67}, "sites": [["Ag", "4i", 0.0423, 0, 0.1569], ["Ag", "4i", 0.2945, 0, 0.5575], ["Y", "4i", 0.3486, 0, 0.9565], ["Te", "4i", 0.0856, 0, 0.8198], ["Te", "4i", 0.2448, 0, 0.2134], ["Te", "4i", 0.4195, 0, 0.6252]], "relaxed_in": "r²SCAN+rVV10", "starting_structure": "a calculated one from the Alexandria database"}, "ground_state": {"method": "r²SCAN+rVV10", "program": "our DFT code", "energy_above_hull_meV_per_atom": 78, "magnetic_order": "none"}, "notes_on_the_results": {"notes": ["Part of Y 4d lies far down, among the s bands, which pull its lower mark down to −8.6 eV, and can pull its centre too, which comes out at −2.41 eV, so neither is given as a value.", "Within 1.5 eV of the Fermi level the density of states, per eV and atom and averaged over about 0.1 eV, is highest (1.12) at −0.60 eV. It stays above half of that from −2.43 to −0.18 eV, which reaches beyond those 1.5 eV. Within 1.5 eV of the Fermi level it is lowest (0.000) at +1.25 eV."]}, "run_times": {"this_property": ["Our DFT code, r²SCAN+rVV10 single point with density of states (12 atoms, 405 k-points, 2,304-point k-mesh for the density of states): 2.7 min on 16 vCPUs (Intel Xeon)."]}}